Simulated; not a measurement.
{"material": "amorphous Zn₀.₉Ga₀.₁O₀.₇₆N₀.₁₉ on GaN", "family": "amorphous insulators on GaN and silicon carbide", "design": {"channel": "GaN", "host": "Zn", "guest": "Ga", "share": 0.1, "nitrogen": 0.2}, "what": "one cell of amorphous Zn₀.₉Ga₀.₁O₀.₇₆N₀.₁₉", "formula": "Ga7Zn63N13O54", "method": "Quenched from the melt with the learned potential PET-MAD, which also gave the vibrations, and relaxed with its cell in r²SCAN (our DFT code). The gap with vibrations is from one snapshot, so its difference from the gap at rest is noisy. A gap is at Γ. It passes over one filled level for every 20 anions, and up to as many empty ones that are spread over fewer than ten atoms. The optical permittivity is from r²SCAN in VASP.", "check_against_measurements": {"summary": "Barriers for holes were compared with 18 photoemission values from three groups, mostly of simple oxides on GaN. A change of insulator within one group's values was 0.63 eV off, against 1.03 eV for predicting no change, but among the metal oxides alone it was hardly better than predicting no change. Barriers for electrons failed the same check (1.6 eV off, no better than no change), and oxynitrides, the interface's own dipole and the other properties are unchecked.", "properties": {"barrier for holes": {"bar": "missed, with an error in a change of 0.63 eV, where 0.5 was allowed and predicting no change gives 1.03", "least_change_taken_as_resolved": "0.65 eV"}}, "failed": {"barrier for electrons": "an error in a change of 1.63 eV, against a bar of 0.50 and 1.60 for predicting no change"}}, "known_limit": "Against 12 measured cases on GaN and SiC, ten of this method's conduction edges were within about 0.8 eV, as often high as low. MgO's was about 3 eV too low, and that of an oxide of Al and Ti 1.5 eV too high. So a change in the barrier for electrons between insulators was no better than predicting none.", "caveats": ["By our own rule, a cell is partly crystallised if its cations' strongest Bragg peak is over half a perfect crystal's. Glassy ones have 0.15 to 0.4 of it, and some lie between.", "The hybrid's gaps of these glasses can miss those of real films by about 2 eV either way. Silica's is 9.9 eV against a measured 8.9 (Afanas'ev and Stesmans, 2000), and MgO's barriers on GaN are 2.3 eV for holes and 0.1 for electrons, against a measured 1.2 and 2.8 (Supardan and colleagues, 2019)."], "quench_ps": 15.3, "partly_crystallised": false, "density_g_cm3": 5.433, "optical_permittivity_zz": 5.299, "gap_ev": {"r2scan": 0.879, "hse06": 1.882, "dielectric_dependent_pbe0": 2.079, "dielectric_dependent_pbe0_with_vibrations": 2.192}, "cations": {"Ga": {"anions_around": 4.143, "median_bond_angstrom": 1.88}, "Zn": {"anions_around": 3.73, "median_bond_angstrom": 1.979}}, "largest_force_left_ev_angstrom": 0.057, "structure_from_learned_potential": {"lattice_angstrom": [[12.128, 0.0, 0.0], [0.0, 12.128, 0.0], [0.0, 0.0, 12.128]], "sites_fractional": [["O", 0.2626, 0.9508, 0.4463], ["Zn", 0.5218, 0.2767, 0.8162], ["O", 0.5291, 0.9378, 0.826], ["O", 0.5406, 0.4392, 0.8035], ["Zn", 0.5998, 0.2141, 0.5903], ["Zn", 0.293, 0.6215, 0.6527], ["Zn", 0.6927, 0.9401, 0.8218], ["Zn", 0.2073, 0.3391, 0.0363], ["Zn", 0.1797, 0.0906, 0.6443], ["O", 0.7096, 0.534, 0.2117], ["N", 0.5629, 0.0596, 0.5797], ["O", 0.7159, 0.8439, 0.5003], ["O", 0.0779, 0.3422, 0.329], ["Zn", 0.9191, 0.3253, 0.3125], ["O", 0.8783, 0.6613, 0.5542], ["O", 0.8851, 0.6451, 0.8149], ["N", 0.082, 0.2423, 0.038], ["O", 0.867, 0.2504, 0.6173], ["Ga", 0.1559, 0.8399, 0.6616], ["O", 0.8863, 0.1736, 0.8676], ["O", 0.1897, 0.1114, 0.2559], ["Ga", 0.7028, 0.9847, 0.5703], ["Zn", 0.9027, 0.167, 0.4965], ["O", 0.0751, 0.5733, 0.3812], ["Zn", 0.1374, 0.9834, 0.871], ["O", 0.6305, 0.6024, 0.4386], ["O", 0.3793, 0.6801, 0.7894], ["O", 0.6207, 0.2233, 0.2677], ["O", 0.8457, 0.3328, 0.1667], ["Zn", 0.8749, 0.8018, 0.4849], ["O", 0.0358, 0.3705, 0.8056], ["Zn", 0.1049, 0.9347, 0.4517], ["Zn", 0.5808, 0.4976, 0.949], ["Zn", 0.2995, 0.903, 0.0709], ["O", 0.3675, 0.8019, 0.9684], ["Zn", 0.4946, 0.7808, 0.859], ["Zn", 0.5019, 0.8804, 0.1877], ["O", 0.2344, 0.7482, 0.5757], ["Zn", 0.9374, 0.9234, 0.6979], ["Zn", 0.0801, 0.5688, 0.2288], ["Zn", 0.6769, 0.4625, 0.3558], ["Zn", 0.6411, 0.6793, 0.1087], ["Zn", 0.4864, 0.0505, 0.95], ["Zn", 0.2947, 0.2332, 0.2593], ["Zn", 0.866, 0.5766, 0.1598], ["Zn", 0.6773, 0.0955, 0.35], ["O", 0.5328, 0.4119, 0.0803], ["O", 0.2732, 0.3395, 0.737], ["Ga", 0.1098, 0.4394, 0.4424], ["Zn", 0.9924, 0.3575, 0.0957], ["N", 0.3441, 0.865, 0.2135], ["N", 0.0034, 0.5146, 0.1033], ["O", 0.3379, 0.1069, 0.6708], ["O", 0.4261, 0.5578, 0.5875], ["N", 0.6152, 0.3432, 0.499], ["Zn", 0.8282, 0.5594, 0.9274], ["O", 0.6608, 0.2451, 0.7433], ["Zn", 0.4498, 0.2872, 0.0311], ["O", 0.6311, 0.672, 0.7069], ["Zn", 0.9482, 0.3818, 0.6791], ["O", 0.79, 0.6702, 0.047], ["Ga", 0.9824, 0.7887, 0.2676], ["O", 0.3248, 0.5905, 0.1473], ["Zn", 0.5437, 0.4769, 0.5325], ["Zn", 0.2393, 0.302, 0.5915], ["Zn", 0.5047, 0.1125, 0.2185], ["Zn", 0.5205, 0.3018, 0.3708], ["N", 0.7569, 0.9403, 0.969], ["O", 0.8307, 0.4258, 0.4028], ["Zn", 0.0274, 0.615, 0.6389], ["O", 0.2141, 0.4635, 0.9428], ["N", 0.7881, 0.9882, 0.7011], ["Zn", 0.7868, 0.2722, 0.943], ["Zn", 0.6064, 0.8617, 0.3782], ["Zn", 0.7878, 0.6252, 0.6872], ["O", 0.4121, 0.1782, 0.3483], ["O", 0.0164, 0.4664, 0.5615], ["Zn", 0.0439, 0.2284, 0.8793], ["Zn", 0.8286, 0.8217, 0.039], ["N", 0.9694, 0.8884, 0.3862], ["Zn", 0.3493, 0.5204, 0.4343], ["O", 0.2534, 0.4073, 0.475], ["Zn", 0.4517, 0.0609, 0.4615], ["O", 0.3415, 0.6648, 0.375], ["Zn", 0.6052, 0.7248, 0.5629], ["Zn", 0.8822, 0.0219, 0.9147], ["Zn", 0.4641, 0.0211, 0.7007], ["Zn", 0.2757, 0.7198, 0.2399], ["Zn", 0.888, 0.0101, 0.3179], ["N", 0.7425, 0.4281, 0.9459], ["O", 0.696, 0.1783, 0.0309], ["O", 0.5456, 0.0008, 0.3385], ["O", 0.1366, 0.1973, 0.5322], ["Zn", 0.7698, 0.3691, 0.5445], ["O", 0.3293, 0.3255, 0.1401], ["O", 0.4947, 0.7988, 0.4775], ["O", 0.949, 0.1604, 0.3485], ["O", 0.9496, 0.856, 0.1334], ["O", 0.0208, 0.773, 0.6849], ["O", 0.8773, 0.6756, 0.2998], ["Ga", 0.1731, 0.4376, 0.7977], ["Zn", 0.276, 0.9794, 0.2917], ["O", 0.4705, 0.4536, 0.3364], ["Zn", 0.3006, 0.194, 0.8085], ["Zn", 0.1088, 0.1893, 0.3777], ["Zn", 0.4149, 0.4655, 0.1871], ["Zn", 0.7195, 0.679, 0.3165], ["Zn", 0.0035, 0.7453, 0.8463], ["O", 0.1618, 0.5696, 0.7229], ["Zn", 0.1266, 0.11, 0.1045], ["O", 0.9885, 0.9211, 0.8561], ["Zn", 0.7039, 0.4031, 0.7836], ["N", 0.5941, 0.7558, 0.2433], ["O", 0.5484, 0.6553, 0.9752], ["N", 0.428, 0.1923, 0.9082], ["Zn", 0.0872, 0.8174, 0.0613], ["O", 0.1501, 0.1281, 0.8075], ["O", 0.2316, 0.8779, 0.7869], ["O", 0.7688, 0.045, 0.2129], ["N", 0.5318, 0.0117, 0.0966], ["O", 0.1636, 0.972, 0.0326], ["Zn", 0.9179, 0.5612, 0.4349], ["Ga", 0.2601, 0.7488, 0.8668], ["Ga", 0.6866, 0.0284, 0.0737], ["O", 0.115, 0.7328, 0.2119], ["Zn", 0.4042, 0.6623, 0.0424], ["Zn", 0.7018, 0.4121, 0.1078], ["O", 0.0812, 0.967, 0.6114], ["Zn", 0.7566, 0.2063, 0.1783], ["Zn", 0.4981, 0.6717, 0.3498], ["N", 0.1291, 0.7176, 0.9435], ["O", 0.7978, 0.4612, 0.674], ["O", 0.7818, 0.0628, 0.4608], ["Zn", 0.1101, 0.572, 0.9996], ["Zn", 0.7992, 0.1511, 0.728], ["Zn", 0.5011, 0.5778, 0.7346], ["Zn", 0.3365, 0.8045, 0.4699]]}, "structure_after_r2scan": {"lattice_angstrom": [[11.567, 0.358, -0.065], [0.358, 12.103, 0.068], [-0.065, 0.068, 12.355]], "sites_fractional": [["O", 0.2697, 0.9642, 0.4412], ["Zn", 0.4623, 0.3147, 0.8098], ["O", 0.5118, 0.9477, 0.8278], ["O", 0.5296, 0.4561, 0.8072], ["Zn", 0.5738, 0.2109, 0.6043], ["Zn", 0.2842, 0.6388, 0.6528], ["Zn", 0.6815, 0.9544, 0.8286], ["Zn", 0.2632, 0.301, 0.0087], ["Zn", 0.1457, 0.1158, 0.6445], ["O", 0.7291, 0.5448, 0.2002], ["N", 0.5412, 0.058, 0.5717], ["O", 0.7204, 0.8423, 0.5099], ["O", 0.1034, 0.3202, 0.321], ["Zn", 0.9275, 0.3185, 0.3067], ["O", 0.8868, 0.6507, 0.5581], ["O", 0.9008, 0.6347, 0.801], ["N", 0.1072, 0.2401, 0.0289], ["O", 0.857, 0.2445, 0.6206], ["Ga", 0.1477, 0.8566, 0.6631], ["O", 0.8776, 0.1755, 0.8722], ["O", 0.1817, 0.1032, 0.2526], ["Ga", 0.6908, 0.9848, 0.5705], ["Zn", 0.8812, 0.1637, 0.498], ["O", 0.1273, 0.5355, 0.3959], ["Zn", 0.1276, 0.9862, 0.8767], ["O", 0.6409, 0.6023, 0.4408], ["O", 0.377, 0.6897, 0.7837], ["O", 0.6035, 0.2273, 0.2674], ["O", 0.8578, 0.3219, 0.1603], ["Zn", 0.8874, 0.7964, 0.4961], ["O", 0.0437, 0.3693, 0.7942], ["Zn", 0.1078, 0.934, 0.4543], ["Zn", 0.5849, 0.5058, 0.9463], ["Zn", 0.319, 0.9146, 0.0653], ["O", 0.3768, 0.8062, 0.964], ["Zn", 0.5057, 0.7786, 0.852], ["Zn", 0.5093, 0.8906, 0.1964], ["O", 0.2208, 0.7658, 0.5675], ["Zn", 0.9206, 0.9273, 0.7074], ["Zn", 0.1074, 0.5503, 0.2475], ["Zn", 0.6729, 0.464, 0.3312], ["Zn", 0.6574, 0.6831, 0.1109], ["Zn", 0.465, 0.0583, 0.9469], ["Zn", 0.2573, 0.2587, 0.2642], ["Zn", 0.8916, 0.5812, 0.1555], ["Zn", 0.6572, 0.0966, 0.3486], ["O", 0.5517, 0.4156, 0.0749], ["O", 0.3005, 0.3383, 0.7351], ["Ga", 0.13, 0.3851, 0.4593], ["Zn", 0.0264, 0.3581, 0.0959], ["N", 0.3472, 0.8567, 0.207], ["N", 0.0366, 0.51, 0.1162], ["O", 0.3212, 0.1241, 0.6645], ["O", 0.4186, 0.5757, 0.5787], ["N", 0.5918, 0.3338, 0.511], ["Zn", 0.8407, 0.5588, 0.9185], ["O", 0.63, 0.2458, 0.7554], ["Zn", 0.5068, 0.2691, 0.0379], ["O", 0.6247, 0.687, 0.7125], ["Zn", 0.9452, 0.3727, 0.6716], ["O", 0.8132, 0.6732, 0.0374], ["Ga", 0.9889, 0.7827, 0.2748], ["O", 0.3271, 0.5831, 0.1323], ["Zn", 0.5273, 0.4814, 0.5089], ["Zn", 0.3011, 0.2719, 0.5889], ["Zn", 0.4677, 0.1337, 0.2182], ["Zn", 0.501, 0.3027, 0.3795], ["N", 0.7433, 0.9508, 0.9763], ["O", 0.8255, 0.416, 0.3961], ["Zn", 0.0141, 0.6177, 0.6612], ["O", 0.2354, 0.4462, 0.9349], ["N", 0.7693, 0.9975, 0.7045], ["Zn", 0.7743, 0.2742, 0.9484], ["Zn", 0.6124, 0.8618, 0.3818], ["Zn", 0.7808, 0.6187, 0.6856], ["O", 0.3874, 0.1877, 0.3529], ["O", 0.0142, 0.439, 0.5486], ["Zn", 0.0362, 0.239, 0.8853], ["Zn", 0.8292, 0.8286, 0.0414], ["N", 0.9715, 0.8816, 0.3905], ["Zn", 0.2968, 0.5397, 0.4425], ["O", 0.2912, 0.3856, 0.4796], ["Zn", 0.4236, 0.0533, 0.4537], ["O", 0.3422, 0.6668, 0.3711], ["Zn", 0.6078, 0.7225, 0.561], ["Zn", 0.874, 0.0277, 0.926], ["Zn", 0.4529, 0.0217, 0.6958], ["Zn", 0.2867, 0.7142, 0.2289], ["Zn", 0.8812, 0.0063, 0.3213], ["N", 0.7514, 0.4331, 0.9358], ["O", 0.6704, 0.1927, 0.0389], ["O", 0.5318, 0.9983, 0.3335], ["O", 0.141, 0.222, 0.5246], ["Zn", 0.7521, 0.3699, 0.5371], ["O", 0.3567, 0.3045, 0.149], ["O", 0.4957, 0.8011, 0.473], ["O", 0.9431, 0.1562, 0.3576], ["O", 0.9482, 0.856, 0.1444], ["O", 0.0124, 0.7871, 0.6883], ["O", 0.9019, 0.6582, 0.3118], ["Ga", 0.1846, 0.4349, 0.7941], ["Zn", 0.2735, 0.9709, 0.2827], ["O", 0.5025, 0.4626, 0.3224], ["Zn", 0.2845, 0.186, 0.813], ["Zn", 0.1103, 0.16, 0.3846], ["Zn", 0.4262, 0.4523, 0.1798], ["Zn", 0.737, 0.6733, 0.3226], ["Zn", 0.0045, 0.7456, 0.851], ["O", 0.1607, 0.5666, 0.7175], ["Zn", 0.1278, 0.1053, 0.1031], ["O", 0.9776, 0.9187, 0.863], ["Zn", 0.6922, 0.3948, 0.7778], ["N", 0.6086, 0.7584, 0.247], ["O", 0.5634, 0.6635, 0.9771], ["N", 0.4045, 0.2116, 0.9221], ["Zn", 0.0919, 0.8104, 0.0685], ["O", 0.133, 0.1271, 0.8032], ["O", 0.2274, 0.8861, 0.7863], ["O", 0.7612, 0.0516, 0.2122], ["N", 0.5049, 0.0273, 0.0997], ["O", 0.1613, 0.9658, 0.0318], ["Zn", 0.9326, 0.5419, 0.4438], ["Ga", 0.2616, 0.7577, 0.8701], ["Ga", 0.669, 0.0378, 0.082], ["O", 0.1205, 0.7179, 0.2161], ["Zn", 0.4137, 0.6679, 0.0434], ["Zn", 0.7259, 0.4246, 0.0986], ["O", 0.0681, 0.9842, 0.6052], ["Zn", 0.7469, 0.2164, 0.1867], ["Zn", 0.5051, 0.6688, 0.3461], ["N", 0.1356, 0.7126, 0.9489], ["O", 0.7847, 0.4574, 0.6684], ["O", 0.7688, 0.0583, 0.4587], ["Zn", 0.1529, 0.5636, 0.0149], ["Zn", 0.7816, 0.1577, 0.7336], ["Zn", 0.4984, 0.5839, 0.7205], ["Zn", 0.3344, 0.8041, 0.4646]]}, "run_times": ["r²SCAN and HSE06 on the channel's crystal in our DFT code (4 atoms): 11 s on 16 vCPUs (Intel Xeon).", "melt, quench and vibrations of the glass with PET-MAD, 6 runs (137 atoms): 2,970 to 6,340 s each on 4 vCPUs (AMD EPYC).", "r²SCAN relaxation of the glass in our DFT code, 6 runs (137 atoms): 300 to 869 s each on 16 vCPUs (Intel Xeon).", "levels of the glass in our DFT code, once with HSE06 and twice with dielectric-dependent PBE0, 6 runs (137 atoms): 834 to 1,335 s each on 16 vCPUs (Intel Xeon).", "melt and quench of the insulator on the channel with PET-MAD, 10 runs (329 atoms): 1,541 to 2,357 s each on 16 vCPUs (AMD EPYC).", "r²SCAN relaxation of the stack in our DFT code, 10 runs (419 atoms): 474 to 959 s each on 16 vCPUs (Intel Xeon)."]}